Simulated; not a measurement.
{"material": "amorphous SiO₂/largely crystalline HfO₂ with an oxide layer of 50% Sc and 50% Tc", "family": "dipole layers between amorphous silica and largely crystalline hafnia", "design": {"dopant": "Sc", "codopant": "Tc", "share": 50}, "added_cations_1e14_per_cm2": {"Sc": 3.63, "Tc": 3.63}, "method": "Learned potentials made this structure. NEP89 quenched the two films, and PET-MAD relaxed them, and then, with every mass set to 25 u, melted the middle of the stack at 5000 K, held it at 3200 K for 4.5 ps, cooled it to 1400 K in 9 ps and then to 100 K, and relaxed it. r²SCAN at 500 eV (PAW, Γ point, dipole correction) then relaxed it for up to 12 steps, towards 0.12 eV/Å. Atoms tagged 0 stayed where the potentials put them, and those tagged 2 moved as one body. The undoped stacks' and crystalline oxides' values were calculated beforehand in the DFT code, with the same PAW files. A threshold shift is the vacuum step of a blank, which is the same stack with a layer of HfO₂, less this stack's. In trials with Tc alone, no chain of bonds joined the silica to the hafnia in 8 of 11 cells. The shift of such a cell is that of two separate faces with the oxide between them, and not of a bonded gate stack.", "check_against_measurements": "This method missed its check: for six elements, differences between mean shifts were 0.32 V off, where 0.25 was allowed and predicting no change gives 0.44. That supports a large change's direction, and not its size. The other quantities are unchecked. Measured with Sc alone, in other stacks: −0.05 V for a whole film of its oxide, with fixed charge taken out (Adachi et al., ECS Transactions 11(4), 157, 2007). No measured shift was compared for Tc.", "limits": "There is no silicon channel, gate metal or fixed charge, and the layer was put at the interface by hand. The potentials have no explicit long-range electrostatics. PET-MAD's energies favour large dipoles more than r²SCAN's do, so it probably exaggerates differences between layers. The slab's free faces can set its gap. The melt's height is fixed by an assumed volume for each oxide, which the added thickness mostly repeats.", "note": "This is one small glass. Its step scatters from glass to glass by 0.6 to 1.2 V, depending on the layer, so only the mean of many is a prediction. A state's shares are as the DFT code divides it among the atoms, and another division would give other shares.", "zero_of_the_shifts": "The blank only adds HfO₂ to HfO₂, which should shift nothing, yet its vacuum step lies 0.26 ± 0.05 V from that of the stack with no layer, for an unknown cause. So the zero of these shifts is unsure by about that much, and those from the blank were mostly more negative than the measured ones. This layer's mean shift is negative from the blank and positive from the stack with no layer, so the calculation doesn't show which way it moves a threshold.", "threshold_shift_of_all_cells_V": {"mean": -0.241, "standard_error": 0.084, "cells": 105, "mean_from_the_stack_with_no_layer": 0.039}, "r2SCAN": {"vacuum_step_hafnia_less_silica_eV": -1.667, "slab_gap_eV": 1.807, "highest_filled_state_shares": {"O": 0.95, "Si": 0.0, "Hf": 0.05, "Tc": 0.0, "Sc": 0.0}, "lowest_empty_state_shares": {"O": 0.48, "Si": 0.0, "Hf": 0.01, "Tc": 0.5, "Sc": 0.0}, "threshold_shift_V": -0.029, "largest_force_left_eV_per_angstrom": 0.091, "dopants": {"Sc": {"effective_coordination_number": 5.27, "oxygen_bond_angstrom": 2.088, "share_of_its_oxygens_on_Si": 0.04, "share_of_its_oxygens_on_Hf": 0.87}, "Tc": {"effective_coordination_number": 4.08, "oxygen_bond_angstrom": 1.738, "share_of_its_oxygens_on_Si": 0.0, "share_of_its_oxygens_on_Hf": 0.47}}, "Si_O_Si_bridges": 47, "oxygens_on_one_Si": 2, "O_O_bonds": 0}, "structure_from_the_learned_potentials": {"cell_angstrom": [10.5, 10.5, 31.0], "elements": "O O O O O Si Si O O O O O O O Si O O Si O O O Si Si Si Si O O Si O O O Si O Si O O O O O O O Si O O O Si O Si O O Si Si O O Si O Si O O Si Si O O O Si O Si O O Si O Si O O O O Hf Hf O Hf Hf O O O O O O O O Hf O O Hf Hf O Hf O Hf Hf O O O Hf O Hf Hf O Hf O Hf O O O O Hf O Hf Hf O Hf O Hf O Hf O O O O O O O O O O O O O O O Hf Hf Hf O O O O O O Tc O O O Tc O O O O O Sc Tc O O Sc Tc O O O O O Sc O Sc", "tags": "0001000011000001111000010111010011111001001001101011111011010011100111102112122122111112222121222111112112221121221212221112111222121122212121121111111111111111111111111111", "positions_angstrom": [[8.595, 2.858, 5.472], [7.49, 2.323, 7.782], [4.572, 2.184, 8.066], [4.028, 6.671, 12.764], [8.938, 7.068, 8.723], [7.246, 3.088, 6.373], [4.482, 1.883, 6.477], [7.182, 4.684, 6.656], [7.752, 2.87, 11.777], [3.597, 0.515, 9.951], [0.291, 10.341, 8.136], [3.583, 8.041, 6.02], [9.866, 8.601, 6.43], [5.073, 6.066, 6.584], [10.054, 2.414, 6.074], [9.855, 4.705, 11.826], [1.741, 5.41, 12.391], [4.485, 1.816, 9.622], [3.743, 2.79, 10.674], [5.875, 2.416, 5.793], [7.478, 7.368, 6.622], [3.532, 6.531, 6.624], [8.811, 2.454, 8.704], [4.56, 8.028, 13.534], [6.568, 6.095, 7.159], [8.828, 3.769, 9.591], [1.116, 9.852, 12.513], [3.917, 2.504, 12.281], [2.935, 6.519, 8.145], [3.384, 5.342, 10.378], [10.207, 0.818, 5.736], [3.209, 9.513, 6.608], [3.843, 4.038, 12.815], [0.822, 8.832, 11.294], [0.209, 7.948, 15.95], [2.885, 1.388, 12.859], [8.979, 1.143, 9.625], [2.65, 5.409, 5.81], [6.499, 6.269, 8.78], [6.052, 1.808, 10.031], [4.184, 0.282, 6.232], [2.167, 3.931, 6.351], [0.917, 5.565, 9.825], [8.343, 9.506, 8.249], [10.048, 2.59, 7.684], [7.673, 6.761, 9.789], [5.412, 1.914, 12.56], [9.527, 10.202, 9.146], [7.694, 5.594, 10.922], [0.786, 3.398, 5.648], [3.315, 5.388, 12.043], [2.342, 10.437, 13.434], [10.108, 9.446, 10.422], [2.262, 8.7, 10.52], [0.524, 5.769, 11.41], [2.064, 4.099, 7.986], [3.504, 9.425, 9.774], [3.496, 9.26, 13.387], [1.741, 9.798, 6.012], [8.494, 4.188, 11.108], [8.673, 8.107, 7.454], [3.147, 9.31, 8.21], [0.238, 7.354, 11.662], [5.911, 8.478, 12.759], [6.288, 9.077, 11.311], [3.262, 2.797, 5.947], [2.335, 5.307, 9.056], [4.956, 8.953, 10.344], [6.979, 0.051, 11.588], [6.642, 1.657, 11.532], [7.378, 8.135, 10.577], [0.245, 10.005, 6.546], [3.935, 2.683, 25.461], [2.479, 9.86, 21.563], [7.738, 6.179, 21.639], [1.493, 2.683, 25.522], [9.654, 7.985, 17.515], [2.642, 4.432, 25.096], [9.143, 7.932, 23.507], [9.014, 0.983, 21.406], [0.054, 6.181, 23.997], [9.183, 9.687, 25.458], [4.885, 7.886, 19.814], [4.936, 4.486, 19.881], [1.81, 0.102, 14.931], [7.761, 9.838, 21.376], [5.025, 9.622, 21.843], [9.183, 2.686, 25.46], [6.741, 2.684, 25.515], [2.641, 0.932, 25.095], [6.422, 0.934, 23.697], [7.484, 4.512, 19.803], [7.888, 4.434, 25.089], [3.775, 4.371, 21.455], [1.493, 9.68, 25.52], [0.056, 2.684, 23.992], [9.145, 0.94, 23.504], [4.232, 0.58, 18.06], [3.685, 0.927, 21.378], [5.916, 6.277, 17.895], [0.656, 9.413, 18.025], [10.234, 6.308, 21.855], [2.642, 7.931, 25.098], [7.206, 1.498, 16.432], [0.881, 6.303, 20.213], [5.304, 6.184, 23.987], [6.418, 4.434, 23.698], [7.889, 7.933, 25.09], [10.4, 4.462, 19.965], [6.23, 6.147, 20.154], [3.895, 0.934, 23.51], [5.978, 3.215, 14.863], [6.742, 6.185, 25.513], [3.935, 9.686, 25.467], [8.797, 7.963, 21.384], [3.893, 7.938, 23.51], [1.093, 9.698, 20.033], [7.892, 0.934, 25.087], [1.17, 0.933, 23.706], [0.057, 9.682, 23.991], [2.438, 5.827, 21.326], [8.847, 4.409, 21.345], [7.8, 2.6, 21.433], [5.304, 2.684, 23.988], [8.76, 9.894, 17.246], [2.563, 2.708, 21.176], [5.144, 0.824, 19.966], [1.168, 4.435, 23.71], [1.495, 6.182, 25.528], [3.938, 6.184, 25.464], [3.393, 6.675, 17.255], [6.743, 9.685, 25.515], [5.022, 6.167, 21.855], [2.242, 4.148, 18.493], [9.14, 4.44, 23.505], [3.891, 4.438, 23.508], [9.183, 6.183, 25.469], [5.054, 2.67, 21.858], [1.17, 7.928, 23.709], [5.147, 8.041, 17.086], [5.304, 9.685, 23.992], [6.162, 9.466, 20.132], [7.476, 7.716, 16.844], [6.42, 7.935, 23.698], [10.315, 2.69, 21.858], [4.06, 4.307, 16.392], [7.736, 1.17, 19.238], [5.845, 9.756, 18.051], [7.419, 5.799, 16.74], [10.283, 9.615, 21.779], [5.377, 2.395, 18.122], [1.571, 4.986, 15.814], [2.17, 5.429, 17.302], [4.92, 7.833, 15.12], [3.536, 9.36, 17.151], [10.013, 7.884, 19.731], [2.093, 7.931, 19.997], [9.056, 5.807, 17.317], [6.242, 2.866, 20.042], [8.36, 1.041, 17.582], [4.223, 1.567, 16.171], [7.329, 5.737, 15.073], [3.573, 7.939, 21.406], [5.205, 3.061, 16.338], [9.686, 2.059, 17.395], [10.404, 0.975, 19.926], [0.863, 6.364, 18.05], [2.623, 0.679, 19.324], [7.42, 7.868, 19.812], [0.921, 2.709, 20.072], [6.812, 4.148, 17.082], [1.658, 9.26, 16.316]]}, "structure_after_r2SCAN": {"cell_angstrom": [10.5, 10.5, 31.0], "elements": "O O O O O Si Si O O O O O O O Si O O Si O O O Si Si Si Si O O Si O O O Si O Si O O O O O O O Si O O O Si O Si O O Si Si O O Si O Si O O Si Si O O O Si O Si O O Si O Si O O O O Hf Hf O Hf Hf O O O O O O O O Hf O O Hf Hf O Hf O Hf Hf O O O Hf O Hf Hf O Hf O Hf O O O O Hf O Hf Hf O Hf O Hf O Hf O O O O O O O O O O O O O O O Hf Hf Hf O O O O O O Tc O O O Tc O O O O O Sc Tc O O Sc Tc O O O O O Sc O Sc", "tags": "0001000011000001111000010111010011111001001001101011111011010011100111102112122122111112222121222111112112221121221212221112111222121122212121121111111111111111111111111111", "positions_angstrom": [[8.595, 2.858, 5.472], [7.49, 2.323, 7.782], [4.572, 2.184, 8.066], [4.007, 6.686, 12.658], [8.938, 7.068, 8.723], [7.246, 3.088, 6.373], [4.482, 1.883, 6.477], [7.182, 4.684, 6.656], [7.737, 2.876, 11.784], [3.641, 0.497, 9.973], [0.291, 10.341, 8.136], [3.583, 8.041, 6.02], [9.866, 8.601, 6.43], [5.073, 6.066, 6.584], [10.054, 2.414, 6.074], [9.854, 4.699, 11.826], [1.746, 5.377, 12.372], [4.482, 1.82, 9.612], [3.697, 2.783, 10.642], [5.875, 2.416, 5.793], [7.478, 7.368, 6.622], [3.532, 6.531, 6.624], [8.811, 2.454, 8.704], [4.525, 8.021, 13.451], [6.568, 6.095, 7.159], [8.82, 3.766, 9.597], [1.089, 9.872, 12.472], [3.893, 2.498, 12.239], [2.935, 6.519, 8.145], [3.393, 5.314, 10.351], [10.207, 0.818, 5.736], [3.209, 9.513, 6.608], [3.853, 4.03, 12.782], [0.818, 8.822, 11.274], [0.122, 7.822, 15.616], [2.858, 1.398, 12.838], [8.984, 1.144, 9.63], [2.65, 5.409, 5.81], [6.499, 6.269, 8.78], [6.048, 1.862, 10.02], [4.184, 0.282, 6.232], [2.167, 3.931, 6.351], [0.92, 5.572, 9.827], [8.343, 9.506, 8.249], [10.048, 2.59, 7.684], [7.675, 6.759, 9.782], [5.374, 1.871, 12.509], [9.527, 10.202, 9.146], [7.701, 5.599, 10.921], [0.786, 3.398, 5.648], [3.314, 5.37, 12.002], [2.308, 10.454, 13.393], [10.095, 9.419, 10.409], [2.266, 8.701, 10.518], [0.523, 5.762, 11.408], [2.064, 4.099, 7.986], [3.511, 9.414, 9.764], [3.429, 9.237, 13.39], [1.741, 9.798, 6.012], [8.488, 4.188, 11.11], [8.673, 8.107, 7.454], [3.147, 9.31, 8.21], [0.259, 7.346, 11.678], [5.874, 8.531, 12.727], [6.286, 9.082, 11.27], [3.262, 2.797, 5.947], [2.335, 5.307, 9.056], [4.965, 8.917, 10.301], [6.973, 0.058, 11.533], [6.637, 1.662, 11.508], [7.385, 8.13, 10.577], [0.245, 10.005, 6.546], [3.851, 2.566, 25.101], [2.419, 9.754, 21.201], [7.673, 6.052, 21.291], [1.41, 2.565, 25.162], [9.569, 7.886, 17.173], [2.559, 4.314, 24.736], [9.059, 7.814, 23.147], [8.966, 0.886, 21.054], [-0.03, 6.064, 23.637], [9.1, 9.569, 25.098], [4.8, 7.79, 19.361], [4.878, 4.352, 19.536], [1.745, 0.105, 14.883], [7.709, 9.767, 20.967], [4.955, 9.484, 21.477], [9.099, 2.569, 25.1], [6.658, 2.566, 25.154], [2.558, 0.814, 24.735], [6.339, 0.817, 23.336], [7.434, 4.388, 19.456], [7.805, 4.316, 24.729], [3.708, 4.25, 21.103], [1.409, 9.563, 25.16], [-0.028, 2.566, 23.631], [9.062, 0.822, 23.144], [4.16, 0.491, 17.709], [3.606, 0.835, 21.024], [5.884, 6.098, 17.602], [0.61, 9.251, 17.694], [10.164, 6.191, 21.499], [2.558, 7.813, 24.737], [7.183, 1.394, 16.043], [0.791, 6.185, 19.856], [5.22, 6.067, 23.627], [6.335, 4.317, 23.338], [7.806, 7.815, 24.729], [10.343, 4.336, 19.598], [6.178, 6.006, 19.807], [3.811, 0.817, 23.15], [5.978, 3.171, 14.556], [6.659, 6.067, 25.153], [3.852, 9.569, 25.107], [8.72, 7.847, 21.029], [3.81, 7.82, 23.15], [1.035, 9.602, 19.687], [7.808, 0.817, 24.727], [1.087, 0.815, 23.346], [-0.026, 9.564, 23.631], [2.363, 5.676, 20.915], [8.795, 4.285, 20.989], [7.733, 2.48, 21.091], [5.221, 2.566, 23.628], [8.718, 9.816, 16.946], [2.492, 2.598, 20.827], [5.069, 0.73, 19.616], [1.085, 4.317, 23.35], [1.411, 6.064, 25.168], [3.854, 6.067, 25.104], [3.334, 6.49, 16.965], [6.659, 9.567, 25.155], [4.936, 6.077, 21.481], [2.174, 3.91, 18.094], [9.056, 4.322, 23.145], [3.807, 4.32, 23.147], [9.1, 6.066, 25.109], [4.984, 2.551, 21.503], [1.087, 7.81, 23.348], [5.106, 7.929, 16.957], [5.22, 9.567, 23.632], [6.088, 9.375, 19.795], [7.404, 7.618, 16.586], [6.336, 7.817, 23.338], [10.253, 2.575, 21.49], [4.022, 4.177, 16.068], [7.7, 1.194, 18.827], [5.813, 9.714, 17.729], [7.378, 5.701, 16.423], [10.214, 9.496, 21.413], [5.327, 2.312, 17.771], [1.56, 4.846, 15.441], [2.127, 5.238, 16.956], [4.874, 7.73, 15.006], [3.473, 9.234, 16.946], [9.909, 7.729, 19.362], [2.0, 7.815, 19.668], [9.015, 5.721, 17.002], [6.184, 2.747, 19.7], [8.34, 0.981, 17.2], [4.236, 1.427, 15.774], [7.274, 5.708, 14.758], [3.509, 7.811, 21.03], [5.172, 2.933, 15.998], [9.684, 1.966, 16.978], [10.333, 0.862, 19.546], [0.828, 6.176, 17.697], [2.548, 0.61, 18.975], [7.317, 7.757, 19.504], [0.874, 2.585, 19.681], [6.818, 4.03, 16.704], [1.643, 9.051, 16.025]]}, "run_times": ["melt and quench of 2 cells with the learned potential PET-MAD, 64 runs (172 atoms): 2,296 to 7,483 s each on 4 vCPUs (AMD EPYC, Intel Xeon).", "r²SCAN relaxation, 128 runs (172 atoms): 174 to 1,281 s each on 16 vCPUs (AMD EPYC, Intel Xeon).", "HSE06 single point, 4 runs (172 atoms): 741 to 2,002 s each on 16 vCPUs (AMD EPYC, Intel Xeon)."]}